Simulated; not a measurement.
{"reaction": "V(NtBu)Et3 → V(NtBu)Et2 + Et", "what": "Loss of Et from (tert-butylimido)triethylvanadium as a radical, in the gas", "ligands": {"NtBu": "tert-butylimido", "Et": "ethyl"}, "about": "Each species is calculated as one uncharged molecule in vacuum, in its lowest form found, whatever its form in a real solid, liquid or vapour. Molecules are chosen to fill series, and some have never been made.", "series": ["Loss of Et from M(NtBu)Et3 as a radical, in the gas", "Loss of X from V(NtBu)X3 as a radical, in the gas"], "method": {"program": "The DFT code, in Gaussian basis sets, with all electrons and scalar relativity (X2C).", "structures": "Shapes, conformers and spins were searched with the learned potential OrbMol-v2. The lowest few of each spin were then relaxed in PBE0-D3(BJ), which also gave the harmonic vibrations. That used x2c-TZVPPall on C and H, and the energies' basis on other atoms.", "energies": "Single points on those structures, each with a search for lower electronic states, in x2c-TZVPPall (quadruple zeta from K on) with added diffuse functions, and with no counterpoise correction. Open shells are unrestricted, and so is a singlet where that lowers it. Each species has the spin that is lowest in ωB97M-V, which is the main method. ωB97M(2) is a double hybrid. Its second-order term can fail badly for a partly filled d shell, above all in the first row.", "CCSD(T)": "On restricted Hartree–Fock orbitals, in x2c-TZVPPall, plus MP2's change on going to x2c-QZVPPall with added diffuse functions. Hf to Hg instead have cc-pwCVTZ-PP and cc-pwCVQZ-PP, with core potentials. The valence is correlated, with any shells just under it, and the rest is frozen. It isn't extrapolated to a complete basis.", "thermal_terms": "An ideal gas at 1 bar, of rigid rotors with PBE0-D3(BJ)'s unscaled harmonic vibrations. The entropy of modes under about 100 cm⁻¹ is damped by Grimme's formula. Only one conformer counts, so entropies and free energies of floppy molecules are rough. All the methods share these terms, and the spin–orbit shift.", "charges_and_bond_orders": "Intrinsic charges and spin populations come from the DFT code's own form of intrinsic atomic orbitals, and bond orders are Wiberg–Mayer indices in similar orbitals.", "spin_orbit_coupling": "Only degenerate radicals' first-order lowering is counted, from their PBE0 orbitals, or for a free atom from the DFT code's built-in PBE atom."}, "check_against_measurements": "On 30 measured transition metals' bond enthalpies (nearly all to F, Cl or methyl, and none of them to Zr or Hf), ωB97M-V is off by a mean of 18 kJ/mol (4.8%), and passes the marks that were set beforehand. Its changes between like molecules are 23% off, and 47 of the 49 clear ones have the right sign. The other methods' mean errors are PBE0-D3(BJ) 3.7%, r²SCAN-D4 6.2%, ωB97M(2) 5.3%, CCSD(T) 3.8% on 25. CCSD(T)'s leaves out 1 case with a free Cu atom or opposed spins, withheld by a rule made after this check showed that such values can be far off.", "check_of_the_search": "Of 139 random reactions that were searched again, with 2.5 times the effort and other random starts, 0 of 263 species and 2 of 32 saddles came out over 4 kJ/mol lower. The largest fall in a barrier was 41 kJ/mol (13%). The reaction enthalpies moved by a mean of 0.1 kJ/mol (0.04%). That leaves out 1 whose repeat hadn't ended.", "products_less_reactants": {"enthalpy_at_298_K_kJ_per_mol": {"ωB97M-V": 204.7, "PBE0-D3(BJ)": 204.2, "r²SCAN-D4": 212.6, "ωB97M(2)": 239.6, "CCSD(T)": 224.0}, "agreement": "The 5 values agree on its sign. They span 35 kJ/mol, or 17% of ωB97M-V's.", "its_parts_kJ_per_mol": {"ωB97M-V electronic energy": 218.1, "spin–orbit shift": 0.0, "PBE0-D3(BJ) zero-point energy": -14.6, "heating to 298 K": 1.2}, "PBE0-D3(BJ)_entropy_at_298_K_J_per_mol_K": 178, "ωB97M-V_Gibbs_energy_at_1_bar_kJ_per_mol": {"298 K": 152, "500 K": 114, "700 K": 76}, "D3(BJ)_dispersion's_part_of_PBE0's_value_kJ_per_mol": 17.1}, "the_broken_bond_in_PBE0-D3(BJ)": {"ligand": "Et", "distances_Å": {"V–C": 2.019}, "bond_order": 0.84, "relaxed_force_constant_N_per_m": 196, "ligand's_intrinsic_charge_e": -0.32, "ligand's_Bader_charge_e": -0.4, "electronic_energy_to_part_the_unrelaxed_fragments_kJ_per_mol": 267, "their_relaxation_afterwards_kJ_per_mol": {"the rest": -19, "the ligand": -29}}, "ceilings_on_the_rate": {"method": "A rough ceiling, as no path was searched: the equilibrium constant, times the rate at which the two products would rejoin if every collision of hard spheres 5 Å across did so, and at most kT/h. A barrier to rejoining, a change of spin or the need to line up makes the real rate lower, perhaps by powers of ten. It's the forward rate alone, in the high-pressure limit, so a small molecule at a reactor's pressure can be far slower, and a surface far faster. The rates aren't checked against measurements, and an error of 10 kJ/mol changes one 8-fold at 300 °C. The methods share their entropies, whose error can be tenfold too, and isn't in the spread.", "200 °C": {"log10_of_the_rate_per_s": {"ωB97M-V": -3.2, "PBE0-D3(BJ)": -3.2, "r²SCAN-D4": -4.1, "ωB97M(2)": -7.1, "CCSD(T)": -5.4}, "spread_across_methods_in_powers_of_ten": 3.9, "in_ωB97M-V": {"set_by": "the products' parting", "ΔH_kJ_per_mol": 204, "log10_of_the_prefactor_of_exp(−ΔH/RT)_per_s": 19.3}}, "300 °C": {"log10_of_the_rate_per_s": {"ωB97M-V": 0.8, "PBE0-D3(BJ)": 0.8, "r²SCAN-D4": 0.0, "ωB97M(2)": -2.4, "CCSD(T)": -1.0}, "spread_across_methods_in_powers_of_ten": 3.2, "in_ωB97M-V": {"set_by": "the products' parting", "ΔH_kJ_per_mol": 203, "log10_of_the_prefactor_of_exp(−ΔH/RT)_per_s": 19.2}}, "400 °C": {"log10_of_the_rate_per_s": {"ωB97M-V": 3.5, "PBE0-D3(BJ)": 3.6, "r²SCAN-D4": 2.9, "ωB97M(2)": 0.8, "CCSD(T)": 2.0}, "spread_across_methods_in_powers_of_ten": 2.7, "in_ωB97M-V": {"set_by": "the products' parting", "ΔH_kJ_per_mol": 202, "log10_of_the_prefactor_of_exp(−ΔH/RT)_per_s": 19.2}}}, "species": [{"species": "V(NtBu)Et3", "name": "(tert-butylimido)triethylvanadium", "formula": "C10H24NV", "spin": "singlet", "starts_relaxed": {"by the learned potential": 48, "by DFT, until clearly higher": 2}, "in_PBE0-D3(BJ)": {"bonds_to_the_centre": [{"ligand": "NtBu", "count": 1, "distances_Å": {"V–N": 1.607}, "bond_order": 2.17, "relaxed_force_constant_N_per_m": 753, "ligand's_intrinsic_charge_e": -0.25}, {"ligand": "Et", "count": 3, "distances_Å": {"V–C": 2.011}, "bond_order": 0.85, "relaxed_force_constant_N_per_m": 191, "ligand's_intrinsic_charge_e": -0.31}], "angles_degrees": {"C–V–C": [113], "C–V–N": [106]}, "centre's_charge_e": {"intrinsic": 1.19, "Bader": 1.82}, "dipole_moment_D": 0.25, "highest_filled_level_eV": -6.83, "orbital_gap_eV": 5.72, "zero_point_energy_kJ_per_mol": 833.7, "entropy_at_298_K_J_per_mol_K": 589, "strongest_harmonic_infrared_bands_[cm⁻¹,km/mol]": [[1346, 298], [3025, 123], [3049, 77], [3117, 69], [3131, 68]], "atoms_Å": "V 0.000 0.000 0.000; C 3.475 -1.436 -0.621; C 2.987 -0.394 0.385; C 3.237 -0.879 1.812; C 3.694 0.941 0.151; N 1.581 -0.205 0.206; H 4.548 -1.603 -0.506; H 3.283 -1.099 -1.640; H 2.956 -2.383 -0.469; H 4.306 -1.030 1.982; H 2.721 -1.824 1.989; H 2.870 -0.147 2.532; H 3.331 1.690 0.855; H 3.503 1.299 -0.862; H 4.773 0.830 0.284; C -0.271 -3.059 0.382; C -0.867 -1.693 0.653; H 0.705 -3.156 0.861; H -0.121 -3.224 -0.687; H -0.903 -3.874 0.749; H -1.885 -1.606 0.236; H -0.954 -1.495 1.732; C -2.031 1.659 1.168; C -0.508 1.618 1.095; H -2.431 0.845 1.778; H -2.499 1.581 0.180; H -2.399 2.593 1.606; H -0.107 2.466 0.525; H -0.046 1.643 2.084; C 0.712 1.133 -2.784; C -0.255 0.294 -1.975; H 0.816 2.137 -2.367; H 0.398 1.248 -3.827; H 1.706 0.683 -2.787; H -0.306 -0.739 -2.349; H -1.280 0.698 -2.030"}}, {"species": "V(NtBu)Et2", "name": "(tert-butylimido)diethylvanadium", "formula": "C8H19NV", "spin": "doublet", "⟨S²⟩_in_ωB97M-V": 0.776, "starts_relaxed": {"by the learned potential": 48, "by DFT, until clearly higher": 3}, "in_PBE0-D3(BJ)": {"bonds_to_the_centre": [{"ligand": "NtBu", "count": 1, "distances_Å": {"V–N": 1.627}, "bond_order": 2.1, "relaxed_force_constant_N_per_m": 693, "ligand's_intrinsic_charge_e": -0.35}, {"ligand": "Et", "count": 2, "distances_Å": {"V–C": 2.026}, "bond_order": 0.75, "relaxed_force_constant_N_per_m": 197, "ligand's_intrinsic_charge_e": -0.34}], "angles_degrees": {"C–V–C": [118], "C–V–N": [109, 110]}, "centre's_charge_e": {"intrinsic": 1.03, "Bader": 1.6}, "centre's_intrinsic_spin_population": 1.21, "dipole_moment_D": 2.2, "highest_filled_level_eV": -5.31, "orbital_gap_eV": 4.59, "zero_point_energy_kJ_per_mol": 663.2, "entropy_at_298_K_J_per_mol_K": 512, "strongest_harmonic_infrared_bands_[cm⁻¹,km/mol]": [[1326, 321], [2558, 93], [3045, 90], [3127, 82], [3134, 70]], "atoms_Å": "V 0.000 0.000 0.000; C 3.535 -0.319 1.563; C 2.893 -0.920 0.313; C 3.617 -0.425 -0.938; C 2.945 -2.446 0.379; N 1.525 -0.508 0.251; H 3.011 -0.658 2.458; H 4.584 -0.616 1.640; H 3.485 0.770 1.526; H 3.148 -0.838 -1.832; H 3.564 0.663 -0.998; H 4.668 -0.725 -0.921; H 2.417 -2.806 1.264; H 2.471 -2.878 -0.504; H 3.979 -2.796 0.425; C -1.553 -1.817 -0.218; C -0.874 -1.168 -1.406; H -1.313 -1.304 0.774; H -1.218 -2.836 -0.034; H -2.644 -1.793 -0.234; H -0.294 -1.847 -2.019; H -1.557 -0.581 -2.024; C -0.497 2.066 1.119; C -0.005 2.002 -0.311; H -1.463 2.553 1.258; H -0.675 1.036 1.581; H 0.228 2.500 1.806; H -0.769 2.275 -1.042; H 0.911 2.550 -0.497"}}, {"species": "Et", "name": "ethyl radical", "formula": "C2H5", "smiles": "[CH2]C", "spin": "doublet", "⟨S²⟩_in_ωB97M-V": 0.753}], "run_times": ["search over shapes, conformers and spins, with the learned potential OrbMol-v2, 3 runs (7 to 36 atoms): 14 to 726 s each on 4 vCPUs (AMD EPYC, Intel Xeon).", "PBE0-D3(BJ) relaxations and vibrations, in the DFT code, 2 runs (29 to 36 atoms): 547 to 556 s each on 16 vCPUs (AMD EPYC).", "single points in four functionals, with PBE0's charges and bond orders, in the DFT code, 2 runs (29 to 36 atoms): 220 to 325 s each on 16 vCPUs (AMD EPYC).", "PBE0-D3(BJ) relaxations and vibrations, in the DFT code (7 atoms): 20 s on 4 vCPUs (AMD EPYC).", "single points in four functionals, with PBE0's charges and bond orders, in the DFT code (7 atoms): 19 s on 4 vCPUs (AMD EPYC).", "CCSD(T) in a triple-zeta basis, and MP2 in a quadruple-zeta one, in the DFT code, 2 runs (29 to 36 atoms): 75 to 167 s each on one H200.", "CCSD(T) in a triple-zeta basis, and MP2 in a quadruple-zeta one, in the DFT code (7 atoms): 9 s on 4 vCPUs (AMD EPYC).", "PBE0-D3(BJ) single points of the two unrelaxed fragments, in the DFT code (29 atoms): 28 s on 8 vCPUs (AMD EPYC)."]}